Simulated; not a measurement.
{"formula": "ScNi2Zn4", "space_group": "I4/mmm", "property": "Bader charges", "method": {"name": "r²SCAN, with Bader's analysis of the density", "program": "our DFT code", "known_error": "In our tests on over 100 crystals, our DFT code's and VASP's mean charges of an element differed by 0.01 e in the median, and by about 0.3 e at most, in perchlorates, where our DFT code's match a calculation with all the electrons."}, "notes": ["A Bader charge is not an oxidation state: in a salt it's usually smaller, and in an alloy it also counts how the atoms share the space.", "Our own script averages the atoms' charges, and gives any maximum of the density on a bond between two like atoms of a non-metal or metalloid to those atoms.", "Electrons between the atoms, as in an electride, count as an atom's unless the density has a maximum there."], "structure": {"cell": {"a": 6.238, "c": 4.908}, "sites": [["Sc", "2a", 0, 0, 0], ["Ni", "4d", 0, 0.5, 0.25], ["Zn", "8h", 0.3041, 0.3041, 0]], "relaxed_in": "r²SCAN", "starting_structure": "a calculated one from the Alexandria database"}, "values": {"mean_charges_e": {"Sc": 1.55, "Ni": -0.32, "Zn": -0.23}, "mean_basin_volumes_Å3": {"Sc": 11.2, "Ni": 13.4, "Zn": 14.4}}, "ground_state": {"method": "r²SCAN", "program": "our DFT code", "energy_above_hull_meV_per_atom": 51, "magnetic_order": "none"}, "run_times": {"this_property": ["Our DFT code, r²SCAN single point with Bader charges (7 atoms, 10×10×10 k-mesh): 15 s on 4 vCPUs (AMD EPYC)."]}}